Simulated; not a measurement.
{"material": "amorphous SiO₂/largely crystalline HfO₂ with an oxide layer of 50% Al and 50% Ta", "family": "dipole layers between amorphous silica and largely crystalline hafnia", "design": {"dopant": "Ta", "codopant": "Al", "share": 50}, "added_cations_1e14_per_cm2": {"Al": 3.63, "Ta": 3.63}, "method": "Learned potentials made this structure. NEP89 quenched the two films, and PET-MAD relaxed them, and then, with every mass set to 25 u, melted the middle of the stack at 5000 K, held it at 3200 K for 4.5 ps, cooled it to 1400 K in 9 ps and then to 100 K, and relaxed it. r²SCAN at 500 eV (PAW, Γ point, dipole correction) then relaxed it for up to 12 steps, towards 0.12 eV/Å. Atoms tagged 0 stayed where the potentials put them, and those tagged 2 moved as one body. The undoped stacks' and crystalline oxides' values were calculated beforehand in the DFT code, with the same PAW files. A threshold shift is the vacuum step of a blank, which is the same stack with a layer of HfO₂, less this stack's.", "check_against_measurements": "This method missed its check: for six elements, differences between mean shifts were 0.32 V off, where 0.25 was allowed and predicting no change gives 0.44. That supports a large change's direction, and not its size. The other quantities are unchecked. Measured with Al alone, in other stacks: +40 mV for each 10¹⁴/cm² (Suarez-Segovia et al., IEEE Electron Device Letters), and +0.12 V for 0.56 nm of its oxide (Zheng et al., IEEE Transactions on Electron Devices, 2022).", "limits": "There is no silicon channel, gate metal or fixed charge, and the layer was put at the interface by hand. The potentials have no explicit long-range electrostatics. PET-MAD's energies favour large dipoles more than r²SCAN's do, so it probably exaggerates differences between layers. The slab's free faces can set its gap. The melt's height is fixed by an assumed volume for each oxide, which the added thickness mostly repeats.", "note": "This is one small glass. Its step scatters from glass to glass by 0.6 to 1.2 V, depending on the layer, so only the mean of many is a prediction. A state's shares are as the DFT code divides it among the atoms, and another division would give other shares.", "zero_of_the_shifts": "The blank only adds HfO₂ to HfO₂, which should shift nothing, yet its vacuum step lies 0.26 ± 0.05 V from that of the stack with no layer, for an unknown cause. So the zero of these shifts is unsure by about that much, and those from the blank were mostly more negative than the measured ones.", "threshold_shift_of_all_cells_V": {"mean": 0.101, "standard_error": 0.066, "cells": 125, "mean_from_the_stack_with_no_layer": 0.368}, "r2SCAN": {"vacuum_step_hafnia_less_silica_eV": -2.122, "slab_gap_eV": 3.791, "highest_filled_state_shares": {"Si": 0.04, "O": 0.94, "Hf": 0.0, "Ta": 0.0, "Al": 0.01}, "lowest_empty_state_shares": {"Si": 0.0, "O": 0.39, "Hf": 0.6, "Ta": 0.02, "Al": 0.0}, "threshold_shift_V": 0.27, "largest_force_left_eV_per_angstrom": 2.769, "dopants": {"Al": {"effective_coordination_number": 4.1, "oxygen_bond_angstrom": 1.793, "share_of_its_oxygens_on_Si": 0.53, "share_of_its_oxygens_on_Hf": 0.47}, "Ta": {"effective_coordination_number": 4.82, "oxygen_bond_angstrom": 1.93, "share_of_its_oxygens_on_Si": 0.2, "share_of_its_oxygens_on_Hf": 0.8}}, "Si_O_Si_bridges": 39, "oxygens_on_one_Si": 18, "O_O_bonds": 0}, "structure_from_the_learned_potentials": {"cell_angstrom": [10.5, 10.5, 29.0], "elements": "Si Si Si O O O O O Si O O O O O O O O O Si O Si O O O Si O O O O O Si O Si O O Si Si O Si Si Si O O O Si O O O Si O O Si O Si Si O O O O O O O O Si O O O Si Si O Si Si Hf O O Hf Hf O Hf O O O O O O Hf O Hf O Hf Hf O O Hf Hf O O O O Hf O O Hf O O O O Hf Hf Hf O Hf O O O O O Hf O O O O O Hf O Hf Hf O Hf O O O Hf O Hf O O O O O Hf O O O Ta Ta O O Ta O O Al O O O O O Al Ta O O O O O Al Al O O", "tags": "101000110010010110110100101010110101100011110110011011010001100101011000122122212221121222221212122211121121112211112121112121221111222221211121111111111111111111111111", "positions_angstrom": [[4.208, 8.574, 13.016], [5.356, 6.507, 5.962], [5.566, 1.579, 9.294], [4.18, 5.397, 5.801], [1.628, 4.806, 5.729], [1.114, 8.47, 7.896], [5.263, 2.584, 10.57], [7.749, 3.506, 11.591], [8.049, 5.33, 6.174], [6.78, 2.412, 8.626], [2.277, 10.414, 15.417], [6.089, 2.103, 6.11], [2.906, 4.525, 8.025], [5.888, 2.94, 13.155], [0.042, 10.028, 6.097], [10.296, 4.109, 11.995], [4.369, 7.007, 12.597], [6.75, 5.894, 5.368], [2.659, 5.648, 9.214], [5.129, 9.496, 12.081], [1.043, 8.726, 6.304], [5.471, 8.087, 9.868], [2.514, 9.02, 5.744], [9.442, 9.755, 8.43], [0.492, 1.993, 9.588], [4.476, 9.098, 7.648], [2.688, 9.02, 12.898], [7.927, 3.803, 6.682], [10.395, 4.088, 16.956], [8.487, 1.21, 6.879], [9.218, 3.876, 10.808], [0.396, 5.452, 14.54], [0.017, 8.71, 9.054], [1.54, 6.411, 12.55], [3.513, 2.834, 6.088], [7.827, 0.631, 16.332], [10.261, 0.594, 12.278], [0.571, 7.324, 5.643], [4.574, 1.642, 6.461], [4.758, 7.742, 8.482], [6.094, 3.498, 11.6], [0.353, 0.809, 10.797], [6.019, 0.167, 9.92], [1.686, 2.95, 9.904], [0.358, 5.767, 6.082], [9.495, 2.658, 9.816], [0.868, 8.529, 10.476], [5.62, 6.753, 7.544], [9.351, 6.058, 8.608], [1.238, 5.993, 10.023], [8.896, 5.103, 9.817], [4.083, 9.208, 6.067], [3.623, 5.332, 10.452], [1.325, 6.772, 14.232], [9.804, 0.37, 7.301], [9.514, 7.478, 9.277], [4.896, 7.964, 5.343], [0.142, 5.61, 7.703], [4.504, 1.344, 8.066], [7.532, 8.877, 11.277], [2.707, 2.713, 16.219], [0.369, 1.413, 8.006], [4.37, 0.25, 5.643], [4.192, 5.566, 11.91], [9.456, 5.36, 5.347], [3.32, 4.535, 12.86], [3.315, 7.041, 8.648], [0.644, 7.032, 11.169], [6.092, 9.286, 10.782], [8.207, 6.273, 7.494], [3.06, 4.377, 6.402], [7.349, 2.369, 7.09], [4.541, 6.737, 15.849], [9.964, 5.104, 23.601], [6.467, 7.911, 23.656], [8.401, 10.322, 19.493], [1.217, 9.062, 23.226], [9.966, 10.354, 23.602], [8.214, 3.811, 23.23], [10.083, 9.106, 19.884], [1.216, 7.592, 21.835], [1.214, 5.067, 21.643], [2.964, 5.104, 23.597], [4.279, 1.001, 17.72], [9.14, 1.615, 12.857], [2.966, 1.228, 22.127], [3.01, 1.164, 20.005], [8.217, 9.061, 23.23], [6.462, 2.661, 23.657], [6.464, 1.225, 22.132], [1.215, 3.812, 23.225], [8.213, 2.34, 21.844], [4.835, 4.796, 15.377], [2.966, 6.478, 22.127], [7.92, 4.774, 19.519], [4.724, 10.317, 21.644], [6.441, 7.294, 16.206], [2.966, 7.914, 23.652], [4.721, 5.068, 21.645], [4.716, 3.812, 23.227], [1.81, 3.075, 13.94], [9.659, 3.728, 19.493], [1.389, 10.214, 19.515], [8.216, 7.591, 21.841], [8.134, 5.187, 17.562], [1.512, 3.296, 18.75], [8.214, 5.064, 21.647], [4.421, 10.313, 15.96], [9.97, 7.731, 18.43], [4.019, 3.317, 14.447], [4.718, 7.592, 21.839], [9.963, 1.226, 22.13], [8.394, 1.136, 17.815], [2.889, 8.792, 19.772], [1.164, 8.789, 17.953], [6.448, 6.178, 19.954], [8.214, 10.315, 21.647], [7.868, 2.767, 13.76], [6.465, 5.102, 23.604], [6.624, 0.798, 19.965], [2.718, 6.617, 15.008], [7.993, 8.021, 14.023], [1.214, 10.317, 21.643], [10.265, 2.31, 18.078], [9.968, 7.913, 23.653], [4.939, 1.721, 19.46], [4.719, 9.062, 23.228], [1.213, 2.341, 21.836], [0.925, 4.957, 19.558], [8.358, 4.432, 14.69], [6.311, 3.563, 19.559], [10.038, 1.078, 19.859], [6.467, 6.475, 22.131], [4.716, 2.342, 21.838], [9.964, 6.476, 22.129], [6.466, 10.352, 23.606], [2.967, 10.354, 23.596], [3.99, 3.383, 18.756], [2.963, 2.664, 23.651], [6.513, 10.097, 16.353], [4.765, 5.107, 19.472], [8.242, 8.804, 18.141], [9.966, 2.663, 23.654], [9.767, 6.288, 19.904], [9.332, 5.223, 16.047], [7.901, 8.371, 15.807], [9.705, 6.965, 11.868], [1.39, 1.018, 17.908], [2.743, 7.602, 18.377], [0.956, 0.685, 13.475], [5.712, 5.041, 11.715], [1.49, 9.553, 13.988], [3.738, 8.51, 17.032], [10.307, 1.841, 15.97], [7.435, 1.889, 15.442], [4.187, 6.209, 17.834], [9.382, 7.189, 16.396], [8.716, 8.305, 12.388], [1.428, 1.667, 15.198], [9.854, 9.595, 12.57], [4.467, 1.381, 14.802], [1.158, 6.359, 18.116], [4.674, 8.671, 14.604], [8.877, 10.073, 15.717], [1.238, 4.467, 12.927], [2.766, 2.268, 17.968], [2.898, 6.038, 19.966], [0.626, 8.163, 14.52]]}, "structure_after_r2SCAN": {"cell_angstrom": [10.5, 10.5, 29.0], "elements": "Si Si Si O O O O O Si O O O O O O O O O Si O Si O O O Si O O O O O Si O Si O O Si Si O Si Si Si O O O Si O O O Si O O Si O Si Si O O O O O O O O Si O O O Si Si O Si Si Hf O O Hf Hf O Hf O O O O O O Hf O Hf O Hf Hf O O Hf Hf O O O O Hf O O Hf O O O O Hf Hf Hf O Hf O O O O O Hf O O O O O Hf O Hf Hf O Hf O O O Hf O Hf O O O O O Hf O O O Ta Ta O O Ta O O Al O O O O O Al Ta O O O O O Al Al O O", "tags": "101000110010010110110100101010110101100011110110011011010001100101011000122122212221121222221212122211121121112211112121112121221111222221211121111111111111111111111111", "positions_angstrom": [[4.142, 8.466, 12.848], [5.356, 6.507, 5.962], [5.579, 1.544, 9.272], [4.18, 5.397, 5.801], [1.628, 4.806, 5.729], [1.114, 8.47, 7.896], [5.193, 2.558, 10.506], [7.761, 3.418, 11.511], [8.049, 5.33, 6.174], [6.78, 2.412, 8.626], [2.15, 10.236, 15.131], [6.089, 2.103, 6.11], [2.906, 4.525, 8.025], [5.868, 2.814, 13.016], [0.042, 10.028, 6.097], [10.382, 3.909, 11.807], [4.338, 6.895, 12.448], [6.75, 5.894, 5.368], [2.673, 5.662, 9.161], [5.182, 9.402, 12.05], [1.043, 8.726, 6.304], [5.517, 8.054, 9.845], [2.514, 9.02, 5.744], [9.442, 9.755, 8.43], [0.387, 1.88, 9.616], [4.476, 9.098, 7.648], [2.648, 8.943, 12.662], [7.927, 3.803, 6.682], [10.345, 3.986, 16.925], [8.487, 1.21, 6.879], [9.186, 3.814, 10.723], [0.291, 5.329, 14.588], [0.017, 8.71, 9.054], [1.547, 6.239, 12.428], [3.513, 2.834, 6.088], [7.683, 0.43, 16.088], [10.126, 0.355, 12.131], [0.571, 7.324, 5.643], [4.574, 1.642, 6.461], [4.758, 7.742, 8.482], [6.109, 3.429, 11.504], [0.084, 0.527, 10.581], [6.046, 0.144, 9.902], [1.513, 2.769, 10.419], [0.358, 5.767, 6.082], [9.438, 2.631, 9.672], [0.883, 8.404, 10.451], [5.62, 6.753, 7.544], [9.351, 6.058, 8.608], [1.251, 5.874, 9.97], [8.874, 5.076, 9.782], [4.083, 9.208, 6.067], [3.69, 5.25, 10.308], [1.289, 6.478, 14.076], [9.804, 0.37, 7.301], [9.494, 7.486, 9.249], [4.896, 7.964, 5.343], [0.142, 5.61, 7.703], [4.504, 1.344, 8.066], [7.622, 8.908, 11.192], [2.605, 2.575, 15.959], [0.369, 1.413, 8.006], [4.37, 0.25, 5.643], [4.25, 5.461, 11.763], [9.456, 5.36, 5.347], [3.415, 4.291, 12.55], [3.315, 7.041, 8.648], [0.663, 6.9, 11.15], [6.145, 9.258, 10.747], [8.207, 6.273, 7.494], [3.06, 4.377, 6.402], [7.349, 2.369, 7.09], [4.503, 6.527, 15.631], [9.848, 4.846, 23.299], [6.351, 7.653, 23.354], [8.289, 10.111, 19.211], [1.102, 8.804, 22.923], [9.85, 10.096, 23.3], [8.099, 3.553, 22.928], [9.962, 8.88, 19.62], [1.1, 7.334, 21.533], [1.098, 4.81, 21.341], [2.849, 4.846, 23.294], [4.138, 0.804, 17.443], [8.928, 1.304, 12.629], [2.85, 0.97, 21.824], [2.882, 0.933, 19.697], [8.102, 8.803, 22.928], [6.347, 2.403, 23.355], [6.349, 0.967, 21.83], [1.099, 3.554, 22.922], [8.097, 2.082, 21.541], [4.861, 4.588, 15.152], [2.851, 6.22, 21.824], [7.8, 4.517, 19.227], [4.608, 10.059, 21.342], [6.349, 7.119, 16.095], [2.851, 7.656, 23.35], [4.605, 4.81, 21.343], [4.6, 3.554, 22.925], [1.939, 2.779, 13.526], [9.522, 3.457, 19.274], [1.262, 10.007, 19.205], [8.1, 7.333, 21.538], [7.987, 4.979, 17.343], [1.407, 3.001, 18.577], [8.099, 4.807, 21.344], [4.276, 10.11, 15.723], [9.863, 7.512, 18.18], [3.993, 3.117, 14.247], [4.602, 7.334, 21.536], [9.848, 0.968, 21.827], [8.31, 0.928, 17.543], [2.76, 8.577, 19.514], [1.05, 8.589, 17.688], [6.325, 5.931, 19.682], [8.099, 10.058, 21.345], [7.8, 2.532, 13.634], [6.349, 4.844, 23.302], [6.507, 0.571, 19.666], [2.686, 6.262, 14.828], [7.884, 7.733, 13.835], [1.098, 10.059, 21.34], [10.148, 2.109, 17.791], [9.853, 7.655, 23.351], [4.831, 1.519, 19.17], [4.603, 8.804, 22.925], [1.098, 2.083, 21.533], [0.772, 4.698, 19.216], [8.321, 4.196, 14.507], [6.178, 3.305, 19.261], [9.945, 0.837, 19.564], [6.351, 6.217, 21.828], [4.6, 2.084, 21.535], [9.849, 6.219, 21.826], [6.35, 10.094, 23.303], [2.851, 10.096, 23.293], [3.868, 3.168, 18.462], [2.848, 2.406, 23.348], [6.375, 9.909, 16.145], [4.642, 4.882, 19.179], [8.146, 8.63, 17.853], [9.85, 2.405, 23.352], [9.656, 6.049, 19.62], [9.268, 5.029, 15.862], [7.777, 8.185, 15.604], [9.69, 6.792, 11.765], [1.258, 0.807, 17.55], [2.624, 7.388, 18.12], [0.871, 0.557, 13.2], [5.788, 4.988, 11.612], [1.317, 9.347, 13.68], [3.629, 8.307, 16.798], [10.207, 1.825, 15.608], [7.238, 1.743, 15.302], [4.076, 5.993, 17.574], [9.227, 6.994, 16.2], [8.698, 8.109, 12.3], [1.37, 1.507, 14.911], [9.928, 9.332, 12.574], [4.385, 1.172, 14.553], [1.059, 6.172, 17.839], [4.576, 8.473, 14.434], [8.727, 9.908, 15.416], [1.542, 3.692, 12.07], [2.64, 2.046, 17.7], [2.784, 5.817, 19.678], [0.688, 7.91, 14.393]]}, "run_times": ["melt and quench of 2 cells with the learned potential PET-MAD, 64 runs (168 atoms): 2,241 to 5,120 s each on 4 vCPUs (AMD EPYC, Intel Xeon).", "r²SCAN relaxation, 128 runs (168 atoms): 85 to 1,260 s each on 16 vCPUs (AMD EPYC, Intel Xeon).", "HSE06 single point, 3 runs (168 atoms): 426 to 1,190 s each on 16 vCPUs (AMD EPYC, Intel Xeon)."]}